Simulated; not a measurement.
{"formula": "SrY2Ru", "space_group": "P4/mmm", "property": "plasma frequency and Fermi velocity", "method": {"name": "r²SCAN", "program": "The DFT code and BoltzTraP2 26.3.1", "known_error": "In our tests on 28 metals, its plasma frequencies missed the measured ones by 13% in the median and were mostly too high, most of all in the magnets Fe and FeSn, at 1.7 and 2.6 times the measured."}, "notes": ["BoltzTraP2 interpolated the bands from 1050 irreducible k-points. The sums over the Fermi surface are at 300 K, without spin–orbit coupling. The plasma frequency is Drude's, unscreened. All electrons are taken to have one mean free path λ, which isn't calculated. Correlations that make electrons heavier are left out.", "These are the figures of the magnetic order that is given, and can change much with that order.", "The remaining notes are on the crystal's structure and ground state.", "r²SCAN can give a metal moments that are too large, or that the real one lacks, and can choose the wrong order."], "caution": "Some of these results are doubtful; see the notes after them.", "structure": {"cell": {"a": 3.485, "c": 9.924}, "sites": [["Sr", "1a", 0, 0, 0], ["Y", "2h", 0.5, 0.5, 0.3368], ["Ru", "1b", 0, 0, 0.5]], "relaxed_in": "r²SCAN", "starting_structure": "a calculated one from the Alexandria database"}, "values": {"plasma_frequency_eV": 0.62, "rms_fermi_velocity_1e5_m_per_s": 1.89, "resistivity_times_mean_free_path_1e-16_ohm_m2": 272, "lowest_plasma_frequency_eV": 0.51, "highest_plasma_frequency_eV": 0.79, "resistivity_times_mean_free_path_along_best_axis_1e-16_ohm_m2": 164, "resistivity_times_mean_free_path_along_worst_axis_1e-16_ohm_m2": 408}, "ground_state": {"method": "r²SCAN", "program": "dft", "energy_above_hull_meV_per_atom": null, "magnetic_order": "antiferromagnetic"}, "notes_on_the_results": {"notes": ["The plasma frequency is 0.51 eV in the ab plane and 0.79 along c, with a root mean square of 0.62. On their own k-mesh, these sums have 0.12 states per eV and atom at the Fermi level.", "The resistivity times λ is 408 × 10⁻¹⁶ Ω m² in the ab plane and 164 along c, with a harmonic mean of 272.", "In this method it has few carriers, whose number rests on a slight overlap of the bands, so these figures are only rough.", "The remaining notes are on the crystal's structure and ground state.", "The spin density's absolute value adds up to 1.25 μB per formula unit, and the moments within atomic spheres, without their signs, to 0.07. Before it's relaxed, this state lies 8.1 meV per atom below the one without spin. DFT often gives a crystal a spread spin that the real one lacks, so that spin, and any gap that it opens, may not be real.", "The energy above the hull has no value, since the competing phases weren't searched for spins that no one atom holds, which could lower them too."]}, "run_times": {"this_property": ["r²SCAN single point with band energies, 7 runs (4 atoms, 1,800 k-points, spin-polarised): from 97 s (bands at 320 k-points) to 3.5 min (bands at 168 k-points) on 4 vCPUs (Intel Xeon), summing to 16 min.", "BoltzTraP2, band interpolation and Boltzmann transport, 4 runs (4 atoms): from 6 s (8 bands, 72 irreducible k-points) to 13 s (8 bands, 1,050 irreducible k-points) on 4 vCPUs, summing to 31 s.", "Together these used 67 vCPU-minutes."]}}